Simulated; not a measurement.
{"formula": "Hf2Co2Ir2ZnAl", "space_group": "P-4m2", "property": "electric field gradients and quadrupole couplings", "method": {"name": "r²SCAN", "program": "dft", "known_error": "These runs use the DFT code's usual PAW data, as the ground state did."}, "notes": ["The gradients are for atoms at rest. Vzz is the tensor's principal value of largest size. A coupling is the size of eQVzz/h, for the isotope's tabulated quadrupole moment Q (Stone, IAEA, INDC(NDS)-0833, 2021). A site's number counts its element's sites in the structure's order.", "Spin–orbit coupling is left out, which can move the gradients at and beside Hf and Ir. In our tests it moved some heavy elements' by next to nothing, and Bi's in Bi₂Se₃ by over half.", "The gradients are those of the magnetic state, whose order, uneven filling of the orbitals or slight distortion can give a site a gradient or an asymmetry that the structure's symmetry forbids. Where it makes a site's atoms differ, the largest is given. An NQR line leaves out the hyperfine field of that order, which would split it.", "The remaining notes are on the crystal's structure and ground state.", "r²SCAN puts the magnetic metals Cr, Fe and Co too low in energy beside many of their compounds, so one that has been made can seem unstable, most of all where that element is among its competing phases.", "r²SCAN can give a metal moments that are too large, or that the real one lacks, and can choose the wrong order."], "caution": "Some of these results are doubtful; see the notes after them.", "values": {"sites": {"Hf1": {"Vzz_1e21_V_per_m2": -2.1, "asymmetry": 0.07, "isotope": "177Hf", "quadrupole_coupling_size_MHz": 171, "highest_NQR_line_MHz": 36.7}, "Hf2": {"Vzz_1e21_V_per_m2": 3.09, "asymmetry": 0.05, "isotope": "177Hf", "quadrupole_coupling_size_MHz": 252, "highest_NQR_line_MHz": 53.9}, "Co": {"Vzz_1e21_V_per_m2": 0.45, "asymmetry": 0.92, "isotope": "59Co", "quadrupole_coupling_size_MHz": 4.56, "highest_NQR_line_MHz": 0.888}, "Ir": {"Vzz_1e21_V_per_m2": 1.41, "asymmetry": 0.84, "Vzz_axis": "at right angles to c", "isotope": "191Ir", "quadrupole_coupling_size_MHz": 27.9, "highest_NQR_line_MHz": 15.5}, "Zn": {"Vzz_1e21_V_per_m2": -0.21, "asymmetry": 0.92, "isotope": "67Zn", "quadrupole_coupling_size_MHz": 0.609, "highest_NQR_line_MHz": 0.163}, "Al": {"Vzz_1e21_V_per_m2": -0.08, "asymmetry": 0.86, "isotope": "27Al", "quadrupole_coupling_size_MHz": 0.277, "highest_NQR_line_MHz": 0.075}}}, "structure": {"cell": {"a": 4.37, "c": 6.177}, "sites": [["Hf", "1a", 0, 0, 0], ["Hf", "1c", 0.5, 0.5, 0.5], ["Co", "2g", 0, 0.5, 0.2508], ["Ir", "2g", 0, 0.5, 0.7445], ["Zn", "1b", 0.5, 0.5, 0], ["Al", "1d", 0, 0, 0.5]], "relaxed_in": "r²SCAN", "starting_structure": "a calculated one from the Open Quantum Materials Database"}, "ground_state": {"method": "r²SCAN", "program": "dft", "energy_above_hull_meV_per_atom": 35, "magnetic_order": "antiferromagnetic"}, "notes_on_the_results": {"notes": ["At Ir, a coarser mesh of k-points changes the gradient by 10%.", "By Löwdin's projections in the DFT code, Ir's d orbitals hold 8.12 electrons, and dxy + dx²−y² − (dxz + dyz)/2 − dz² is −0.04, with z along the axis of Vzz. These counts move charge from anions to cations, so they compare only between sites with like neighbours, and to about 0.03 electron. A positive imbalance makes Vzz more positive, but uneven p orbitals, which aren't counted, often outweigh it.", "The gradient at Ir is less sure than the known error says.", "At Hf1, Hf2, Co, Zn and Al, a coarser mesh of k-points may change the gradient by up to a quarter, or by 0.04 × 10²¹ V/m² where it is small.", "Where the asymmetry is near 1, Vzz's sign and axis say little."]}, "run_times": {"this_property": ["r²SCAN single point with electric field gradients (16 atoms, 896 k-points, spin-polarised): 4.5 min on 16 vCPUs (Intel Xeon).", "r²SCAN single point with electric field gradients on a coarser k-mesh as a check (16 atoms, 360 k-points, spin-polarised): 2.5 min on 16 vCPUs (Intel Xeon).", "r²SCAN single point (16 atoms, 400 k-points, spin-polarised): 98 s on 16 vCPUs (AMD EPYC).", "Together these used 2.3 vCPU-hours."]}}